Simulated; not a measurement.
{"series": "W(CO)5* → W(CO)4* + CO*, on the clean faces of conductors", "what_changes": "the face", "about": "These values are gathered from the members' own records, and the series may have further members that aren't given here. A pair of members is compared in the methods that have both. The methods disagree on it if two put it in opposite orders, each by more than any stated margin, and it's otherwise too close to tell if one is within that margin. Signs are counted likewise. A percentage is null where the mean size is within the margin. Agreement between methods doesn't show that they're right.", "quantities": [{"quantity": "the reaction's energy, in eV", "methods_and_checks": ["Plane-wave PAW DFT. rev-vdW-DF2 made the structures and vibrations, from starts that learned potentials proposed, and r²SCAN+rVV10, optB88-vdW and RPBE are single points on those structures. optB88-vdW is close kin to rev-vdW-DF2, so their agreement shows little, and RPBE has no dispersion, so it binds large fragments too weakly. A star marks what is adsorbed. Each fragment is alone in its cell on a clean face, where a film that grows is crowded and rough. Energies are electronic, with no zero-point energy unless they say so. Against 9 binding energies of H, O and small molecules on Ru, Rh and Ir, derived from measurements, the mean absolute error was 0.33 eV (29% of the mean size) in rev-vdW-DF2, 0.49 (43%) in r²SCAN+rVV10, 0.33 (29%) in optB88-vdW and 0.29 (25%) in RPBE. In rev-vdW-DF2, all of them were too strong. RPBE's error is mostly that of NH₃ and two alkanes, which it binds too weakly or not at all. In rev-vdW-DF2, 7 differences between them of over 0.2 eV (0.61 on average) were 25% off, and 100% had the right sign. So rev-vdW-DF2 missed our pass mark (0.2 eV and 25%, with differences under 50% off and 85% right in sign). Trends between faces are barely tested. No measured case had a halogen, a precursor or a large ligand, or was on Mo or a compound. In all 26 whole reactions that were checked against tabulated enthalpies (of metal halides, carbonyls and RuO₄), all four methods put the way from the gaseous precursor to the film too far uphill, by a mean 1.6 to 1.9 eV a molecule (47% to 57% of the mean size). Their spread doesn't show this error, and how it's shared among the steps is unknown."], "members": [{"member": "W(110)", "note": "W(CO)4* has a ligand that touches its W only by another atom than the usual C, which is 2.70 Å away.", "rev-vdW-DF2": -0.48, "r²SCAN+rVV10": -0.75, "optB88-vdW": -0.42, "RPBE": -0.36}, {"member": "tetragonal WSi₂(112)", "rev-vdW-DF2": -0.48, "r²SCAN+rVV10": -0.35, "optB88-vdW": -0.27, "RPBE": -0.35}], "agreement": {"margin": 0.05, "all methods but RPBE": {"on_each_member's_sign": {"agree": 2, "disagree": 0}, "on_each_pair's_order": {"agree": 0, "disagree": 0, "too_close_to_tell": 1}}, "all methods": {"on_each_member's_sign": {"agree": 2, "disagree": 0}, "on_each_pair's_order": {"agree": 0, "disagree": 0, "too_close_to_tell": 1}}, "r²SCAN+rVV10 against rev-vdW-DF2": {"on_each_member's_sign": {"agree": 2, "disagree": 0}, "on_each_pair's_order": {"agree": 0, "disagree": 0, "too_close_to_tell": 1}, "mean_difference": -0.07, "mean_absolute_difference_as_percent_of_the_mean_size": 41.7, "mean_absolute_difference_in_changes_between_members_as_percent_of_their_mean_size": null}, "optB88-vdW against rev-vdW-DF2": {"on_each_member's_sign": {"agree": 2, "disagree": 0}, "on_each_pair's_order": {"agree": 0, "disagree": 0, "too_close_to_tell": 1}, "mean_difference": 0.135, "mean_absolute_difference_as_percent_of_the_mean_size": 28.1, "mean_absolute_difference_in_changes_between_members_as_percent_of_their_mean_size": null}, "RPBE against rev-vdW-DF2": {"on_each_member's_sign": {"agree": 2, "disagree": 0}, "on_each_pair's_order": {"agree": 0, "disagree": 0, "too_close_to_tell": 1}, "mean_difference": 0.125, "mean_absolute_difference_as_percent_of_the_mean_size": 26.0, "mean_absolute_difference_in_changes_between_members_as_percent_of_their_mean_size": null}}}, {"quantity": "the barrier, as the rise from the reactants to the highest of them, the top and the products, in eV", "methods_and_checks": ["Plane-wave PAW DFT. rev-vdW-DF2 made the structures and vibrations, from starts that learned potentials proposed, and r²SCAN+rVV10, optB88-vdW and RPBE are single points on those structures. optB88-vdW is close kin to rev-vdW-DF2, so their agreement shows little, and RPBE has no dispersion, so it binds large fragments too weakly. A star marks what is adsorbed. Each fragment is alone in its cell on a clean face, where a film that grows is crowded and rough. Energies are electronic, with no zero-point energy unless they say so. Against 15 barriers of small molecules on Ru, Rh, Ir and NiAl, derived from measurements (three are those of functionals that match molecular beams, one of them RPBE), the mean absolute error was 0.41 eV (46% of the mean size) in rev-vdW-DF2, 0.50 (55%) in r²SCAN+rVV10, 0.35 (39%) in optB88-vdW and 0.16 (18%) in RPBE. On average rev-vdW-DF2 put the 7 from the gas 0.56 eV (77%) too low, the 5 splittings on the surface 0.29 eV (31%) too low and the 3 recombinations 0.28 eV (22%) too high. In rev-vdW-DF2, 29 differences between them of over 0.2 eV (0.87 on average) were 58% off, and 86% had the right sign. So rev-vdW-DF2 missed our pass mark (0.2 eV and 25%, with differences under 50% off and 85% right in sign). RPBE met it. Trends between faces are barely tested. No measured case had a halogen, a precursor or a large ligand, or was on Mo or a silicide. In all 26 whole reactions that were checked against tabulated enthalpies (of metal halides, carbonyls and RuO₄), all four methods put the way from the gaseous precursor to the film too far uphill, by a mean 1.6 to 1.9 eV a molecule (47% to 57% of the mean size). Their spread doesn't show this error, and how it's shared among the steps is unknown."], "members": [{"member": "W(110)", "note": "W(CO)4* has a ligand that touches its W only by another atom than the usual C, which is 2.70 Å away. ", "rev-vdW-DF2": 0.2, "r²SCAN+rVV10": 0.26, "optB88-vdW": 0.17, "RPBE": 0.05}, {"member": "tetragonal WSi₂(112)", "r²SCAN+rVV10": 0.78, "optB88-vdW": 0.68, "RPBE": 0.35}]}]}